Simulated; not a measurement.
{"formula": "CoF3", "space_group": "C2/c", "property": "electric field gradients and quadrupole couplings", "method": {"name": "r²SCAN+U (U = 2.3 eV on Co)", "program": "dft", "known_error": "In our tests on 74 crystals, none a known magnet or with a U, 83 quadrupole couplings lay typically 10% from the measured ones, but small ones can be far off, and in four salts with nearly degenerate d orbitals Fe's Mössbauer splittings were mostly 1.6 to 3 times too large."}, "notes": ["The gradients are for atoms at rest. Vzz is the tensor's principal value of largest size. A coupling is the size of eQVzz/h, for the isotope's tabulated quadrupole moment Q (Stone, IAEA, INDC(NDS)-0833, 2021). A site's number counts its element's sites in the structure's order.", "The gradients are those of the magnetic state, whose order, uneven filling of the orbitals or slight distortion can give a site a gradient or an asymmetry that the structure's symmetry forbids. Where it makes a site's atoms differ, the largest is given. An NQR line leaves out the hyperfine field of that order, which would split it.", "The remaining notes are on the crystal's structure and ground state.", "In our tests on five chlorides and bromides, the gap in r²SCAN with a U was up to 1.5 eV too narrow. We have tested no fluoride, whose gap may be several eV too narrow.", "r²SCAN+U can choose the wrong magnetic order, or give one to a crystal that really has none.", "With a U, an order of the d orbitals can distort a crystal far more than it really does."], "caution": "The crystal's structure or ground state is in some doubt; see the notes after the results.", "structure": {"cell": {"a": 8.714, "b": 4.946, "c": 5.327, "beta": 123.16}, "sites": [["Co", "4c", 0.25, 0.25, 0], ["F", "4e", 0, 0.6334, 0.25], ["F", "8f", 0.1907, 0.0495, 0.253]], "relaxed_in": "r²SCAN+U (U = 2.3 eV on Co)", "starting_structure": "a measured one from the Crystallography Open Database"}, "values": {"sites": {"Co": {"Vzz_1e21_V_per_m2": 20.2, "asymmetry": 0.28, "Vzz_axis": "at 18° to its shortest bond (to F)", "isotope": "59Co", "quadrupole_coupling_size_MHz": 205, "highest_NQR_line_MHz": 43.6}, "F1": {"Vzz_1e21_V_per_m2": 13.5, "asymmetry": 0.31}, "F2": {"Vzz_1e21_V_per_m2": 13.3, "asymmetry": 0.13}}}, "ground_state": {"method": "r²SCAN+U", "program": "dft", "energy_above_hull_meV_per_atom": 0, "magnetic_order": "antiferromagnetic"}, "notes_on_the_results": {"notes": ["By Löwdin's projections, Co's d orbitals hold 6.68 electrons, and dxy + dx²−y² − (dxz + dyz)/2 − dz² is +0.77, with z along the axis of Vzz. These counts move charge from anions to cations, so they compare only between sites with like neighbours, and to about 0.03 electron. A positive imbalance makes Vzz more positive, but uneven p orbitals, which aren't counted, often outweigh it.", "The remaining notes are on the crystal's structure and ground state.", "The crystal's relaxation began in space group R-3c with 8 atoms in the primitive cell, and didn't keep that symmetry.", "The electrons with a U may settle in several states, and this is the lowest that a search found in this cell."]}, "run_times": {"this_property": ["r²SCAN+U single point with electric field gradients (8 atoms, 448 k-points, spin-polarised): 31 s on 16 vCPUs (Intel Xeon).", "r²SCAN+U single point (8 atoms, 448 k-points, spin-polarised): 28 s on 16 vCPUs (AMD EPYC).", "Together these used 16 vCPU-minutes."]}}